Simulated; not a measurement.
{"formula": "RbSbS2", "space_group": "P-1", "property": "point defect", "of": {"defect": "S on Sb's site", "site": ["Sb", "2i", 0.3051, 0.4161, 0.8463]}, "method": {"name": "r²SCAN+rVV10 supercell at one k-point, searched from several starting structures in PBEsol, corrected for its size, and set against HSE06's band edges", "program": "VASP 6.6.1, with our DFT code for the band edges and the permittivity, and pydefect 0.10.1 for the correction", "known_error": "This sort of defect wasn't checked systematically, but donors' levels deeper than 0.1 eV were 0.4 eV from measured ones on average, and anion vacancies' 0.6 eV, and localised holes were up to 0.8 eV too deep; formation energies were 0.5 eV off for Schottky and Frenkel pairs, nearly all in halides, and a like calculation of neutral oxygen vacancies was 0.8 eV off."}, "notes": ["Charges from +1 to −1 were calculated, in a supercell of 48 atoms whose images lie 10.2 Å apart. There, at one mean-value k-point, away from Γ, VASP relaxed twelve defect structures with PBEsol, and then, with r²SCAN+rVV10, the best at each charge that the defect held. A relaxation stops, often at its first step in the second functional, once it is predicted to gain under 4 meV more in the first or 8 meV in the second, and that gain is counted. One that runs out of steps may have up to 50 meV left. The size correction (after Kumagai and Oba) uses a static permittivity of 6 to 46 by axis. Of two sites it is on the one that is lowest at a charge of +1, by 0.18 eV in PBEsol. Its other charges were started only there, and on another site its levels may differ.", "The remaining notes are on the crystal's structure and ground state.", "A measured crystal that otherwise matches it is reported with a distortion to a lower symmetry, which the calculated one lacks.", "The gap in r²SCAN+rVV10 is typically 20 to 30% too narrow, by our tests."], "caution": "Some of these results are doubtful; see the notes after them.", "values": {"host_band_gap_eV": 2.69, "stable_charges": [1, 0, -1], "transition_levels": [{"charges": "+1/0", "above_valence_band_eV": null, "below_conduction_band_eV": null}, {"charges": "0/-1", "above_valence_band_eV": 1.08, "below_conduction_band_eV": 1.62, "kind": "hole localised at the defect"}], "formation_energy_with_fermi_level_at_valence_band_top_eV": {"+1": -0.03, "0": 0.75, "-1": 1.82}, "formation_energy_with_fermi_level_in_mid_gap_eV": 0.48, "growth_for_these_energies": {"favours_the_defect": "most", "chemical_potentials_from_elements_at_0_K_eV": {"S": -0.03, "Sb": -0.86}, "in_equilibrium_with": ["solid Rb₃SbS₄ from the Materials Project", "solid RbSb₂S₄ (structure by analogy)"]}, "opposite_growth": {"chemical_potentials_from_elements_at_0_K_eV": {"S": -0.77, "Sb": 0.0}, "in_equilibrium_with": ["elemental Sb", "solid Rb₃SbS₃ from the Materials Project"], "adds_to_formation_energy_eV": 1.61}, "unpaired_electrons": {"+1": 0, "0": 1, "-1": 0}, "capture_of_a_carrier": {"charge_before": 0, "captures": "electron", "zero_phonon_line_eV": 1.62, "relaxation_energy_eV": 0.43, "mean_phonon_energy_meV": 40, "huang_rhys_factor": 10.8, "classical_barrier_to_nonradiative_capture_eV": 0.82, "emission_peak_if_radiative_eV": 1.19, "emission_width_at_300_K_eV": 0.38}}, "structure": {"cell": {"a": 6.45, "b": 6.467, "c": 12.095, "alpha": 101.11, "beta": 99.47, "gamma": 103.97}, "sites": [["Rb", "2i", 0.1702, 0.4361, 0.3466], ["Rb", "2i", 0.2118, 0.8907, 0.0778], ["Sb", "2i", 0.2843, 0.9877, 0.5868], ["Sb", "2i", 0.3051, 0.4161, 0.8463], ["S", "2i", 0.2611, 0.0235, 0.8179], ["S", "2i", 0.2915, 0.3754, 0.6239], ["S", "2i", 0.3056, 0.4226, 0.0922], ["S", "2i", 0.3285, 0.983, 0.3665]], "relaxed_in": "r²SCAN+rVV10", "starting_structure": "a calculated one from the Materials Project"}, "ground_state": {"method": "r²SCAN+rVV10", "program": "our DFT code", "energy_above_hull_meV_per_atom": 0, "magnetic_order": "none"}, "notes_on_the_results": {"notes": ["Aligned by the mean electrostatic potential, HSE06's valence-band top lies 0.31 eV below r²SCAN+rVV10's, and its conduction-band bottom 0.26 eV above r²SCAN+rVV10's, whose gap is 2.13 eV with the supercell's settings. These values leave out spin–orbit coupling, which hardly changes the ground state's gap. Unless it is said below, a deep level stays put while those edges move, so its depth changes by that edge's shift.", "The level (+1/0) isn't settled, since if the localised hole comes out too deep, it comes out too near the valence band. The crossing (+1/−1) doesn't depend on that, and lies 0.93 eV above the valence-band top. At the level (0/−1) the hole is localised on and around one S (one with 2 S neighbours). Its energy is taken from the orbital that it empties, in the distorted cell with that orbital filled, since r²SCAN would spread it out, and moves with the valence-band top from r²SCAN to HSE06.", "At a charge of +1, it has 3 S at 2.01 to 2.15 Å, where Sb had 3 S at 2.40 to 2.64 Å, and lies 0.6 Å off the site. At a charge of −1, it has 2 S at 2.05 Å, where Sb had 3 S at 2.40 to 2.64 Å (of which 1 S is now 3.58 Å away), and lies 0.5 Å off the site, and one S atom has moved 0.8 Å away from the defect's site. At a charge of 0 the defect has the localised hole. 36% of its orbital is on one S, with 34% on another S and 8% on one Sb nearby. The first S's 2 bonds to S, of 2.05 Å, shorten by between 0.00 and 0.09 Å.", "At a charge of 0 the defect can capture an electron from the conduction-band bottom, which frees 1.62 eV. The atoms then move, by 3.4 amu^½ Å in mass-weighted distance, and give 0.43 eV to phonons, so the emission peaks at 1.19 eV. Of that relaxation, 0.22 eV is the correction for the cell's size, mostly for the ions' polarisation beyond it. The motion and its forces are only those within the cell. By the forces that set off that motion, the phonons' mean energy is 40 meV, and so the Huang–Rhys factor is 11. That makes the band 0.31 eV wide at half its height in the cold, and 0.38 eV at 300 K. The two states' parabolas cross 0.82 eV up, which is the classical barrier to capture without light. Any error in HSE06's gap passes into these energies. Stiff modes rule the phonons' mean energy, so the Huang–Rhys factor is a lower bound. The electron is taken from its band's edge, though by this method it first traps itself in this crystal, by perhaps 0.44 eV, which would lower the zero-phonon line by as much. In our tests in GaN, this method's emission peaks were 0.15 to 0.9 eV too low.", "By this method a hole also traps itself in the perfect crystal, by 0.34 eV, so no more than the rest of its depth binds it to the defect.", "These numbers aren't settled, and are only for information. Counted from the valence-band top, the runs put the level (+1/0) at 0.78 eV.", "With the Fermi level less than 0.03 eV above the valence-band top, or less than 0.87 eV below the conduction-band bottom, its energy is below zero, so it would form until it had pushed the Fermi level back.", "The charge 0 is stable by only 0.15 eV, which is within this method's error, so it may not be stable at all. Only the nearest neighbours are listed, so longer bonds may be left out. HSE06 often makes so wide a gap too narrow, by a few tenths of an eV or, in the widest, by over 2 eV, so levels may lie further from one edge or both than is given, and one just inside the true gap may be missed. The edges' error also passes into the formation energies of charged states, and of those with a shallow or localised carrier.", "The remaining notes are on the crystal's structure and ground state.", "Only estimates put some other structures of this formula higher, so one may still be lower. They rest partly on a stored DFT result in our DFT code's r²SCAN, shifted by a fit to the scale of our DFT code's r²SCAN+rVV10, and partly on a structure that a learned potential relaxed, and DFT didn't."]}, "run_times": {"this_property": ["Our DFT code, r²SCAN single point (16 atoms, 24 k-points): 12 s on 4 vCPUs (AMD EPYC).", "Our DFT code, r²SCAN single point (16 atoms, 100 k-points): 13 s on 16 vCPUs (AMD EPYC).", "Our DFT code, r²SCAN single point with band energies, 3 runs (16 atoms, 24 k-points): from 10 s (bands at 15 k-points) to 16 s (bands at 109 k-points) on 16 vCPUs (AMD EPYC), summing to 38 s.", "Our DFT code, HSE06 single point with band energies (16 atoms, 24 k-points, bands at 4 k-points): 2.9 min on 32 vCPUs (Intel Xeon).", "Our DFT code, r²SCAN single point with band energies (16 atoms, 50 k-points, bands at 4 k-points): 7 s on 16 vCPUs (AMD EPYC).", "Our DFT code, r²SCAN DFPT Γ-point phonons, permittivity and Born charges with their ground state (16 atoms, 40 k-points, further k-points of its own for the field's response): 43 s on 16 vCPUs (AMD EPYC).", "Our DFT code, r²SCAN DFPT Γ-point phonons with their ground state (16 atoms, 160 k-points): 4.2 min on 16 vCPUs (Intel Xeon).", "pydefect, finite-size charge corrections, 19 runs: 2 to 3 s each on 4 vCPUs (Intel Xeon), summing to 40 s.", "Its runs, timed or not, include those on the perfect crystal, and any on an element, but not those behind its hull of competing phases."]}}